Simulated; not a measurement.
{"formula": "BiAlO3", "space_group": "R-3", "property": "Bader charges", "method": {"name": "r²SCAN+rVV10, with Bader's analysis of the density", "program": "our DFT code", "known_error": "In our tests on over 100 crystals, our DFT code's and VASP's mean charges of an element differed by 0.01 e in the median, and by about 0.3 e at most, in perchlorates, where our DFT code's match a calculation with all the electrons."}, "notes": ["A Bader charge is not an oxidation state: in a salt it's usually smaller, and in an alloy it also counts how the atoms share the space.", "Our own script averages the atoms' charges, and gives any maximum of the density on a bond between two like atoms of a non-metal or metalloid to those atoms.", "The values leave out spin–orbit coupling.", "The remaining notes are on the crystal's structure and ground state.", "Without spin–orbit coupling, a wide gap in r²SCAN+rVV10 of an oxide of Bi is typically within about 10% of the measured edge of absorption."], "structure": {"cell": {"a": 4.976, "c": 19.699}, "sites": [["Bi", "6c", 0, 0, 0.1037], ["Al", "6c", 0, 0, 0.3335], ["O", "18f", 0.0002, 0.3655, 0.9472]], "relaxed_in": "r²SCAN+rVV10", "starting_structure": "a calculated one from the Open Quantum Materials Database"}, "values": {"mean_charges_e": {"Bi": 1.79, "Al": 2.59, "O": -1.46}, "mean_basin_volumes_Å3": {"Bi": 24.7, "Al": 3.1, "O": 14.0}}, "ground_state": {"method": "r²SCAN+rVV10", "program": "our DFT code", "energy_above_hull_meV_per_atom": 64, "magnetic_order": "none"}, "notes_on_the_results": {"notes": ["The remaining notes are on the crystal's structure and ground state.", "Another structure of this formula, a measured one (COD 4002369) in space group R3c, lies 34 meV per atom below the crystal."]}, "run_times": {"this_property": ["Our DFT code, r²SCAN+rVV10 single point with Bader charges (10 atoms, 320 k-points): 18 s on 4 vCPUs (AMD EPYC)."]}}